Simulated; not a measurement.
{"formula": "UPtGa5", "space_group": "P4/mmm", "property": "phonon-limited electrical resistivity", "method": {"name": "An attempt at harmonic phonons and their coupling to each spin's electrons by linear response in PBEsol, without spin–orbit coupling, and then at the Boltzmann equation with the spins held as they came out, whose result our own script scales to the converged plasma energies", "program": "dft"}, "notes": ["Magnons and disorder of the spins are left out. They add to the resistivity and mix the two spins' currents, the more so the nearer the ordering temperature is, which isn't calculated here. PBEsol treats the f electrons of U as ordinary band electrons, which is wrong where they are nearly localised. Spin–orbit coupling, which mixes the spins, is left out too, and may matter with U and Pt.", "These numbers are for spins that are held in order, which can itself make directions differ. If the real crystal orders only below 300 K, or not at all, then at 300 K its current isn't polarised, and any disordered moments may scatter more than the phonons do.", "It's in PBEsol since we don't run r²SCAN's linear response on magnets.", "The remaining notes are on the crystal's structure and ground state.", "A partly filled 5f shell has several states in r²SCAN, and a calculation can end in one that is up to 0.1 eV per atom above the lowest, with another gap and another ranking of the magnetic orders. In our tests, r²SCAN's volumes for metals with moments on uranium ran from 4% too small to 7% too large.", "DFT can miss strong correlation in the 5f bands of uranium, so the real states at the Fermi level may be quite different.", "r²SCAN can give a metal moments that are too large, or that the real one lacks, and can choose the wrong order."], "caution": "Some of these results are doubtful; see the notes after them.", "values": {"resistivity_300K_microohm_cm": null}, "structure": {"cell": {"a": 4.327, "c": 6.873}, "sites": [["U", "1a", 0, 0, 0], ["Pt", "1b", 0, 0, 0.5], ["Ga", "1c", 0.5, 0.5, 0], ["Ga", "4i", 0, 0.5, 0.297]], "relaxed_in": "r²SCAN", "starting_structure": "a calculated one from the Materials Project"}, "measured": ["The measured Néel temperature is 26 K (quoted by Kaneko et al., Physica B Condensed Matter, 2003)."], "ground_state": {"method": "r²SCAN", "program": "dft", "energy_above_hull_meV_per_atom": 0, "magnetic_order": "antiferromagnetic"}, "notes_on_the_results": {"notes": ["No value is given. It is a semimetal or a poor metal, with a plasma energy of 1.39 eV and 1.30 states per eV per atom in PBEsol for both spins together, whose few or slow carriers depend too much on the functional and the mesh.", "The run's numbers follow all the same. They may be far off.", "The DFT code relaxed the crystal again in PBEsol, starting from the ground state's magnetic order, where its volume is 3.0% smaller. The moments within its atoms' spheres are 24% below the ground state's. Linear response gave its harmonic phonons and their coupling to each spin's electrons, on a mesh that stands for a supercell 14 Å wide.", "With the spins held as they came out, the Boltzmann equation gives a perfect crystal 139 μΩ cm from phonons at 300 K, as the inverse of its mean conductivity. It is 117 in the plane of a and b, and 219 along c. The mean free path, weighted by the current, is 3.41 nm.", "Carriers, in PBEsol: those of each spin have a plasma energy of 0.99 eV and 0.65 states per eV per atom, with λ = 0.23 and λ_tr = 0.28. λ_tr counts each collision by how much it turns the current.", "The two spins conduct alike along every direction, so the current isn't polarised.", "By Drude's formula, the resistivity is scaled from the plasma energies on the Fermi surface's mesh to the converged ones. On half as many points along each axis of that mesh, it differs by up to 29%. For a spin that carries much of the current, the density of states on the mesh for the Fermi surface is 10% below the converged one, so λ is probably about as much too low. The phonons' own mesh wasn't refined. The phonons were calculated directly at none of the wavevectors that would double the magnetic cell, so an instability there could be missed.", "The remaining notes are on the crystal's structure and ground state.", "The ground state's moments on uranium are the spins alone, without the orbital moments that spin–orbit coupling brings. The real moments on uranium, and their order, may be quite different, and in many such metals they vanish."], "on_the_method": {"known_error": "It leaves out magnons and disorder of the spins, and in our tests it gave 0.24 to 0.79 times the measured resistivities of seven magnets that are ordered at 300 K, and Fe's current a polarisation of 21%, against 77% measured in a film (arXiv:2412.20531), but no crystal in those tests has f electrons among its bands. Those runs had passed the checks that this one failed."}}, "run_times": {"this_property": ["PBEsol single point, 2 runs (14 atoms, spin-polarised): 9 s (32 k-points) and 42 s (392 k-points) on 4 vCPUs (Intel Xeon).", "PBEsol relaxation (14 atoms, 147 k-points, spin-polarised, 5 steps): 46 s on 16 vCPUs (AMD EPYC).", "PBEsol DFPT electron–phonon coupling with its ground state and Boltzmann resistivity (14 atoms, 72 k-points, 9-point q-mesh, 1,944-point fine k- and q-mesh, spin-polarised): 43 min on 60 vCPUs (AMD EPYC).", "Together these used 43 vCPU-hours."]}}